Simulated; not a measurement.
{"formula": "YbCl2", "space_group": "Pbca", "property": "band gap", "method": {"name": "HSE06, without phonons or spin–orbit coupling, but for the values that name the coupling", "program": "dft", "known_error": "In our tests on two compounds of divalent ytterbium, HSE06's gap without spin–orbit coupling was 0.3 and 0.85 eV narrower than the measured one."}, "notes": ["The change that spin–orbit coupling makes to the gap is from HSE06 made self-consistent with it.", "HSE06's band edges weren't searched for again with the coupling, so its gap with that may really be narrower.", "HSE06 puts ytterbium's filled 4f levels too high, so a gap that starts from them is too narrow, and far too narrow with the coupling.", "Coordinates of k are in the reciprocal axes of the conventional cell.", "The remaining notes are on the crystal's structure and ground state.", "r²SCAN binds trivalent Yb too weakly, by about 0.6 eV for each Yb atom beyond its usual error, and divalent YbCl₂ by 0.4, in our tests against measurement.", "r²SCAN puts ytterbium's filled 4f states too high, so the real gap may be much wider than r²SCAN's."], "caution": "The crystal's structure or ground state is in some doubt; see the notes after the results.", "values": {"band_gap_eV": 3.53, "gap_type": "direct", "valence_top_at": "Γ", "conduction_bottom_at": "Γ", "least_direct_gap_eV": 3.53, "band_gap_with_spin_orbit_eV": 2.91, "least_direct_gap_with_spin_orbit_eV": 2.91}, "structure": {"cell": {"a": 6.647, "b": 13.002, "c": 6.896}, "sites": [["Yb", "8c", 0.23, 0.1115, 0.0465], ["Cl", "8c", 0.0028, 0.0303, 0.7357], ["Cl", "8c", 0.1479, 0.706, 0.3858]], "relaxed_in": "r²SCAN", "starting_structure": "a calculated one from the Materials Project"}, "ground_state": {"method": "r²SCAN", "program": "dft", "energy_above_hull_meV_per_atom": 0, "band_gap_eV": 1.34, "band_gap_with_spin_orbit_eV": 0.81, "magnetic_order": "none"}, "notes_on_the_results": {"notes": ["The valence bands are as high at the zone-boundary point k = (0.5, 0, 0), to within 0.01 eV.", "The remaining notes are on the crystal's structure and ground state.", "The ground state's band edges weren't searched for again with spin–orbit coupling, so its gap with that may be too wide."]}, "run_times": {"this_property": ["HSE06 single point with band energies (24 atoms, 24 k-points, bands at 6 k-points): 5.1 min on 32 vCPUs (AMD EPYC).", "HSE06 single point (24 atoms, 8 k-points): 2.0 min on 16 vCPUs (AMD EPYC).", "HSE06+SOC single point (24 atoms, 8 k-points): 11 min on 32 vCPUs (AMD EPYC).", "Together these used 9.1 vCPU-hours."]}}